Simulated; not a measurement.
{"formula": "Fe10O11F9", "space_group": "P1", "property": "refractive index and optical absorption", "method": {"name": "r²SCAN+U by independent particles, moved to HSE06's gap, without excitons, local fields, phonons or spin–orbit coupling", "program": "dft", "known_error": "We have no test on magnets, and in our tests on 54 other crystals with direct gaps over 1.2 eV, it missed the refractive index measured below the gap by 3% on average."}, "notes": ["HSE06 can hold up moments and open a false gap in a compound that is really a metal, as many with one d electron or a mixed valence are.", "The onsets share the error of HSE06's gap. In our tests on 44 magnetic insulators of 3d metals, HSE06 missed the measured gap, mostly an edge of absorption, by 0.7 eV on average, and was usually too wide.", "The remaining notes are on the crystal's structure and ground state.", "In our tests on oxides, the gap in r²SCAN with a U missed measured ones by 0.5 eV on average, and was about as often too wide as too narrow.", "r²SCAN+U can choose the wrong magnetic order, or give one to a crystal that really has none."], "caution": "Some of these results are doubtful; see the notes after them.", "structure": {"cell": {"a": 4.652, "b": 4.646, "c": 15.119, "alpha": 89.7, "beta": 89.55, "gamma": 88.81}, "sites": [["Fe", "1a", 0, 0, 0], ["Fe", "1a", 0.0035, 0.9932, 0.2014], ["Fe", "1a", 0.0255, 0.9424, 0.4008], ["Fe", "1a", 0.0692, 0.9409, 0.7996], ["Fe", "1a", 0.4846, 0.4292, 0.6973], ["Fe", "1a", 0.4875, 0.4304, 0.8996], ["Fe", "1a", 0.4981, 0.4113, 0.306], ["Fe", "1a", 0.5023, 0.4094, 0.1017], ["Fe", "1a", 0.5667, 0.4777, 0.4938], ["Fe", "1a", 0.9899, 0.9932, 0.6003], ["O", "1a", 0.196, 0.1503, 0.1009], ["O", "1a", 0.1996, 0.1306, 0.3044], ["O", "1a", 0.2081, 0.1449, 0.6978], ["O", "1a", 0.208, 0.1457, 0.8997], ["O", "1a", 0.3156, 0.6507, 0.3983], ["O", "1a", 0.3335, 0.6363, 0.7988], ["O", "1a", 0.6907, 0.2558, 0.2035], ["O", "1a", 0.696, 0.2663, 0.9989], ["O", "1a", 0.7093, 0.2814, 0.5986], ["O", "1a", 0.7263, 0.2449, 0.3991], ["O", "1a", 0.8446, 0.779, 0.4978], ["F", "1a", 0.2276, 0.1686, 0.5014], ["F", "1a", 0.2949, 0.6458, 0.2005], ["F", "1a", 0.2958, 0.6547, 0.0015], ["F", "1a", 0.3163, 0.6702, 0.5978], ["F", "1a", 0.7176, 0.2354, 0.7987], ["F", "1a", 0.7971, 0.7577, 0.1004], ["F", "1a", 0.8064, 0.7446, 0.2972], ["F", "1a", 0.8169, 0.7539, 0.6999], ["F", "1a", 0.8153, 0.7511, 0.8994]], "relaxed_in": "r²SCAN+U (U = 2.5 eV on Fe)", "starting_structure": "a calculated one from the Materials Project"}, "values": {"refractive_index_at_long_wavelengths": 2.5, "electronic_permittivity": 6.23, "refractive_index_at_589_nm": 2.08, "refractive_index_at_589_nm_by_polarisation": {"at 36° from b": 1.89, "at 39° from a": 2.15, "at 16° from c": 2.19}, "birefringence_at_long_wavelengths": 0.858, "birefringence_at_589_nm": 0.293, "abbe_number": null, "onset_of_direct_absorption_at_1_per_μm_eV": 1.03, "onset_above_band_gap_eV": 0.03, "onset_of_direct_absorption_at_10_per_μm_eV": 1.03, "direct_absorption_at_589_nm_per_μm": 4.9, "efficiency_of_an_ideal_solar_cell_0.5_μm_thick_by_direct_absorption_percent": 30.4}, "ground_state": {"method": "r²SCAN+U", "program": "dft", "energy_above_hull_meV_per_atom": 38, "magnetic_order": "antiferromagnetic"}, "notes_on_the_results": {"notes": ["Every transition is moved up by 0.72 eV, which makes the least direct gap 1.03 eV, as in HSE06. The band gap in HSE06 is 1.01 eV, and without phonons nothing is absorbed between the two.", "The transition across r²SCAN+U's least direct gap is weak: its Kane energy 2|p|²/m is 0.40 eV, as a mean over polarisations. No transition at that point up to 3.0 eV higher has a mean Kane energy of 1 eV. But absorption is strong just above that gap, so the transition across the least direct gap doesn't describe the edge.", "Some polarisation reaches 1 per μm at 1.03 eV, and at 1.48 eV all of them do, a spread of 0.44 eV. The first polarisation lies at 33° from b and the last at 47° from a, 87° apart.", "Up to 8 eV, the mean ε₂, smoothed by 0.1 eV, has peaks of 7.0 at 1.1 eV, 5.4 at 4.1 eV and 3.5 at 7.4 eV.", "Light of 589 nm lies above the direct gap, so the index there is the real part of a complex one, which we haven't tested and which can change fast with the wavelength. The mean index rises by 0.0606 from 656 to 486 nm, for an Abbe number of 17.9, which doesn't count, since the crystal absorbs at or near those wavelengths.", "Sunlight (AM1.5G) offers 47.9 mA/cm² above the band gap of 1.01 eV, of which a film 500 nm thick on a mirror, with no reflection at its front, absorbs 46.2. With only the radiative loss of a perfect absorber with that gap, a film's efficiency would be 30.4%. That is as uncertain as the absorption near the edge.", "The shift exceeds the gap that it corrects, so the strength of the absorption near the edge is uncertain. Where that absorption is strong, the index is uncertain too, even at long wavelengths. In a magnet one shift for all transitions is crude, and those within an ion's own shell, which colour many such crystals, are missing."]}, "run_times": {"this_property": ["HSE06 single point with band energies (60 atoms, 12 k-points, bands at 3 k-points, spin-polarised): 4.8 min on 32 vCPUs (Intel Xeon).", "r²SCAN+U single point with independent-particle optics (60 atoms, 56 k-points, 28-point k-mesh for the optics, 542 bands, k·p interpolation between the k-points, spin-polarised): 6.1 min on 16 vCPUs (AMD EPYC).", "r²SCAN+U single point with independent-particle optics (60 atoms, 56 k-points, 1 k-point for the optics, 167 empty bands, spin-polarised): 13 min on 16 vCPUs (AMD EPYC).", "Together these used 7.7 vCPU-hours."]}}